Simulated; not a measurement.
{"formula": "Na2Pt(OH)6", "space_group": "P-3", "property": "phonon spectrum", "method": {"name": "harmonic phonons by finite displacements in r²SCAN+rVV10", "program": "The DFT code for the forces and phonopy 4.13 for the interpolation, with our own scripts for the force constants and sums", "known_error": "In our tests of r²SCAN on insulators without moments, the highest optical frequency at Γ, without any longitudinal shift, was typically 1.3% from the measured one (91 crystals) and the entropy at 298 K 1.2% (62), with nine in ten within about 6 and 4%, but one soft polar mode was 30% too low."}, "notes": ["The force constants are from frozen waves at 4 distinct wavevectors, on a superlattice that is at least 9 Å across.", "The LO–TO splitting is from Born charges and ε∞ found by perturbation theory with r²SCAN.", "The optical frequencies at Γ are without the shift of the longitudinal modes.", "The sums over the modes are given whether or not the crystal survives to each temperature, and leave out anharmonicity and thermal expansion.", "An instability between the calculated wavevectors could be missed, as could a weak one to a uniform strain.", "The Debye temperature is that of a Debye spectrum with the same mean frequency, and can lie far from the usual one, which rests on the sound waves.", "The dispersion's lines are in the reciprocal axes of the conventional cell, and run from Γ up to the wave that doubles the primitive cell. A point with * is interpolated, which is least sure for the lowest branches, and can make a real mode imaginary. At ζ = 0 the longitudinal modes have their shift for that direction. On a superlattice under 10 Å across, a low mode with * can be off by half or more, as one was in our test of HfVGe.", "The values leave out spin–orbit coupling.", "The remaining notes are on the crystal's structure and ground state.", "In our tests on compounds of Rh, Ir, Pd, Pt or Au with oxygen or a halogen, the gap in r²SCAN+rVV10 was typically 30 to 50% narrower than HSE06's, which may itself be too wide."], "caution": "Some of these results are doubtful; see the notes after them.", "values": {"has_imaginary_modes": false, "highest_frequency_cm-1": 3611, "optical_frequencies_at_gamma_cm-1": [114, 169, 187, 187, 200, 200, 226, 242, 242, 295, 309, 309, 329, 329, 338, 338, 345, 376, 504, 510, 510, 534, 534, 544, 681, 681, 730, 740, 740, 773, 1111, 1111, 1124, 1124, 1160, 1199, 3473, 3493, 3493, 3538, 3540, 3540], "highest_longitudinal_frequency_at_gamma_cm-1": 3611, "frequencies_at_zone_boundary_cm-1": {"M": [57, 68, 91, 107, 154, 168, 187, 199, 215, 226, 232, 252, 284, 299, 313, 319, 331, 348, 359, 360, 366, 505, 519, 536, 537, 539, 544, 663, 674, 743, 752, 771, 781, 1113, 1123, 1126, 1136, 1140, 1194, 3473, 3494, 3498, 3536, 3538, 3540], "A": [61, 61, 88, 163, 178, 182, 182, 204, 204, 221, 221, 273, 275, 275, 299, 318, 336, 336, 353, 363, 363, 510, 510, 532, 532, 546, 563, 685, 685, 746, 746, 775, 788, 1081, 1081, 1146, 1146, 1184, 1184, 3473, 3499, 3499, 3527, 3527, 3610], "L": [86, 89, 95, 102, 155, 158, 172, 183, 211, 227, 234, 251, 280, 296, 306, 325, 334, 350, 353, 360, 379, 508, 519, 523, 532, 537, 544, 663, 679, 743, 754, 778, 785, 1084, 1112, 1146, 1152, 1164, 1169, 3472, 3501, 3503, 3527, 3529, 3587]}, "dispersion_cm-1": {"(ζ, 0, 0)": {"ζ = 0": [0, 0, 0, 114, 169, 187, 187, 200, 226, 227, 242, 242, 295, 309, 320, 329, 329, 338, 339, 345, 376, 504, 510, 534, 534, 544, 545, 681, 681, 730, 740, 773, 778, 1111, 1120, 1124, 1124, 1160, 1199, 3473, 3493, 3498, 3538, 3540, 3540], "ζ = 1/4*": [35, 43, 65, 117, 149, 180, 194, 203, 214, 226, 240, 247, 288, 303, 313, 323, 329, 346, 349, 355, 371, 506, 514, 534, 535, 542, 545, 672, 678, 737, 746, 773, 779, 1111, 1122, 1124, 1127, 1153, 1197, 3473, 3493, 3498, 3537, 3539, 3540], "ζ = 1/2": [57, 68, 91, 107, 154, 168, 187, 199, 215, 226, 232, 252, 284, 299, 313, 319, 331, 348, 359, 360, 366, 505, 519, 536, 537, 539, 544, 663, 674, 743, 752, 771, 781, 1113, 1123, 1126, 1136, 1140, 1194, 3473, 3494, 3498, 3536, 3538, 3540]}, "(ζ, ζ, 0)": {"ζ = 0": [0, 0, 0, 114, 169, 187, 187, 200, 226, 227, 242, 242, 295, 309, 320, 329, 329, 338, 339, 345, 376, 504, 510, 534, 534, 544, 545, 681, 681, 730, 740, 773, 778, 1111, 1120, 1124, 1124, 1160, 1199, 3473, 3493, 3498, 3538, 3540, 3540], "ζ = 1/3*": [70, 76, 76, 133, 145, 145, 201, 201, 203, 236, 237, 237, 287, 304, 304, 329, 329, 346, 358, 363, 363, 510, 525, 525, 539, 539, 542, 655, 706, 706, 770, 774, 774, 1119, 1119, 1132, 1132, 1134, 1193, 3474, 3496, 3496, 3538, 3538, 3538], "ζ = 1/2": [57, 68, 91, 107, 154, 168, 187, 199, 215, 226, 232, 252, 284, 299, 313, 319, 331, 348, 359, 360, 366, 505, 519, 536, 537, 539, 544, 663, 674, 743, 752, 771, 781, 1113, 1123, 1126, 1136, 1140, 1194, 3473, 3494, 3498, 3536, 3538, 3540]}, "(0, 0, ζ)": {"ζ = 0": [0, 0, 0, 114, 183, 187, 187, 200, 200, 226, 242, 242, 309, 309, 312, 329, 329, 338, 338, 345, 394, 510, 510, 534, 534, 544, 561, 681, 681, 740, 740, 773, 787, 1111, 1111, 1124, 1124, 1160, 1212, 3473, 3493, 3493, 3540, 3540, 3611], "ζ = 1/4*": [39, 39, 61, 139, 183, 188, 188, 205, 205, 223, 223, 241, 289, 289, 301, 335, 335, 348, 354, 354, 369, 509, 509, 534, 534, 545, 562, 681, 681, 745, 745, 779, 783, 1092, 1092, 1139, 1139, 1167, 1203, 3473, 3495, 3495, 3534, 3534, 3611], "ζ = 1/2": [61, 61, 88, 163, 178, 182, 182, 204, 204, 221, 221, 273, 275, 275, 299, 318, 336, 336, 353, 363, 363, 510, 510, 532, 532, 546, 563, 685, 685, 746, 746, 775, 788, 1081, 1081, 1146, 1146, 1184, 1184, 3473, 3499, 3499, 3527, 3527, 3610]}}, "density_of_states": {"bin_width_cm-1": 200, "percent_of_modes": [17, 30, 13, 13, 0, 13, 0, 0, 0, 0, 0, 0, 0, 0, 0, 0, 0, 13, 0]}, "mean_frequency_cm-1": 899, "mean_frequency_by_element_cm-1": {"Na": 210, "Pt": 178, "O": 438, "H": 1709}, "debye_temperature_of_the_mean_frequency_K": 1724, "widest_gap_cm-1": 2259, "branch_groups": [{"branches": 21, "range_cm-1": [0, 394], "kinetic_energy_percent": {"O": 56, "Na": 28, "Pt": 12}}, {"branches": 6, "range_cm-1": [499, 563], "kinetic_energy_percent": {"O": 86}}, {"branches": 6, "range_cm-1": [650, 788], "kinetic_energy_percent": {"H": 92}}, {"branches": 6, "range_cm-1": [1081, 1212], "kinetic_energy_percent": {"H": 95}}, {"branches": 1, "range_cm-1": [3471, 3474], "kinetic_energy_percent": {"H": 94}}, {"branches": 2, "range_cm-1": [3493, 3503], "kinetic_energy_percent": {"H": 94}}, {"branches": 3, "range_cm-1": [3527, 3611], "kinetic_energy_percent": {"H": 94}}], "zero_point_energy_meV_per_atom": 167.1, "vibrational_free_energy_meV_per_atom": {"50 K": 167, "100 K": 166, "200 K": 159, "298 K": 148, "600 K": 85, "1000 K": -43}, "vibrational_entropy_J_per_K_mol_atoms": {"50 K": 1.0, "100 K": 3.4, "200 K": 8.9, "298 K": 13.9, "600 K": 25.4, "1000 K": 35.6}, "isochoric_heat_capacity_J_per_K_mol_atoms": {"50 K": 2.0, "100 K": 5.4, "200 K": 10.7, "298 K": 14.0, "600 K": 18.7, "1000 K": 20.9}, "isochoric_specific_heat_at_298_K_J_per_g_K": 0.613, "mean_on_site_force_constant_N_per_m": {"Na": 68, "Pt": 755, "O": 394, "H": 265}, "rms_displacement_along_one_axis_at_298_K_Å": {"Na": 0.114, "Pt": 0.084, "O": 0.107, "H": 0.16}, "rms_displacement_along_one_axis_at_0_K_Å": {"Na": 0.064, "Pt": 0.031, "O": 0.061, "H": 0.131}, "rms_displacement_by_axis_at_298_K_Å": {"Na": {"c": 0.129, "perpendicular to c": 0.106}, "Pt": {"c": 0.086, "perpendicular to c": 0.083}, "O": {"c": 0.106, "perpendicular to c": 0.107}, "H": {"c": 0.151, "perpendicular to c": 0.164}}}, "structure": {"cell": {"a": 5.758, "c": 4.545}, "sites": [["Na", "2d", "1/3", "2/3", -0.056], ["Pt", "1a", 0, 0, 0], ["O", "6g", 0.0216, 0.3025, 0.247], ["H", "6g", 0.1479, 0.3325, 0.4057]], "relaxed_in": "r²SCAN+rVV10", "starting_structure": "a measured one, of the deuterated compound, from the Crystallography Open Database"}, "ground_state": {"method": "r²SCAN+rVV10", "program": "dft", "energy_above_hull_meV_per_atom": 0, "magnetic_order": "none"}, "notes_on_the_results": {"notes": ["The zone's boundary is listed only where a wave doubles the cell. The softest mode there has 65% of its kinetic energy on Pt and 26% on O.", "The displacements are rough, since they rest on long waves that slide layers, chains or molecules past one another.", "The remaining notes are on the crystal's structure and ground state.", "Its volume ends 7% smaller than in the measured structure from which it began. The calculation leaves out thermal and zero-point expansion."]}, "run_times": {"this_property": ["r²SCAN+rVV10 single point (15 atoms, 144 k-points): 10 s on 4 vCPUs (AMD EPYC).", "r²SCAN+rVV10 single point, 72 runs: from 5 s (15 atoms, 144 k-points) to 32 s (30 atoms, 72 k-points) on 16 vCPUs, summing to 13 min.", "r²SCAN DFPT permittivity and Born charges with their ground state (15 atoms, 80 k-points, further k-points of its own for the field's response): 9 s on 16 vCPUs (AMD EPYC).", "phonopy, phonon spectrum and thermal properties from given force constants (15 atoms): 9 s on 4 vCPUs (AMD EPYC).", "phonopy, phonon density of states from given force constants (15 atoms): 6 s on 4 vCPUs (AMD EPYC).", "phonopy, phonon dispersion from given force constants (15 atoms): 2 s on 4 vCPUs (AMD EPYC).", "Together these used 3.5 vCPU-hours."]}}